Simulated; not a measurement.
{"formula": "Pd4Pt4Te", "space_group": "I4/mmm", "property": "Bader charges", "method": {"name": "r²SCAN, with Bader's analysis of the density", "program": "our DFT code", "known_error": "In our tests on over 100 crystals, our DFT code's and VASP's mean charges of an element differed by 0.01 e in the median, and by about 0.3 e at most, in perchlorates, where our DFT code's match a calculation with all the electrons."}, "notes": ["A Bader charge is not an oxidation state: in a salt it's usually smaller, and in an alloy it also counts how the atoms share the space.", "Our own script averages the atoms' charges, and gives any maximum of the density on a bond between two like atoms of a non-metal or metalloid to those atoms.", "Electrons between the atoms, as in an electride, count as an atom's unless the density has a maximum there.", "The values leave out spin–orbit coupling."], "structure": {"cell": {"a": 8.432, "c": 3.975}, "sites": [["Pd", "8h", 0.3325, 0.3325, 0], ["Pt", "8i", 0.3353, 0, 0], ["Te", "2a", 0, 0, 0]], "relaxed_in": "r²SCAN", "starting_structure": "a calculated one from the Alexandria database"}, "values": {"mean_charges_e": {"Pd": 0.02, "Pt": -0.18, "Te": 0.63}, "mean_basin_volumes_Å3": {"Pd": 14.5, "Pt": 16.6, "Te": 17.0}}, "ground_state": {"method": "r²SCAN", "program": "our DFT code", "energy_above_hull_meV_per_atom": 48, "magnetic_order": "none"}, "run_times": {"this_property": ["Our DFT code, r²SCAN single point with Bader charges (9 atoms, 648 k-points): 27 s on 4 vCPUs (AMD EPYC)."]}}